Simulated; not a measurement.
{"formula": "C10H8I2N2O2Pb", "space_group": "C2/c", "property": "refractive index and optical absorption", "method": {"name": "r²SCAN+rVV10 by independent particles, moved to HSE06's gap, without excitons, local fields, phonons or spin–orbit coupling", "program": "dft", "known_error": "In our tests on 54 crystals with direct gaps over 1.2 eV, it missed the refractive index measured below the gap by 3% on average, while Abbe numbers were about a quarter too high, and absorption near the edge was often only half the measured."}, "notes": ["Local fields would lower the index and the absorption most for light polarised perpendicular to its chains. If p, d or f levels of Pb and I form a band edge, spin–orbit coupling mixes them, which can brighten a weak or forbidden transition, though not one that parity forbids, and can shrink the spread between polarisations.", "The onsets share the error of HSE06's gap. In our tests on ten halides of Tl or Pb, HSE06 without spin–orbit coupling missed the measured gap by 0.3 eV on average, either way.", "In our tests on five halides of Tl or Pb, HSE06's gap with the coupling was 0.4 to 1.0 eV narrower than the measured one.", "The remaining notes are on the crystal's structure and ground state.", "The gap in r²SCAN+rVV10 is typically 20 to 30% too narrow, by our tests.", "With spin–orbit coupling a gap in r²SCAN+rVV10 is usually too narrow, so it needn't be nearer the real one than the gap without."], "caution": "Some of these results are doubtful; see the notes after them.", "structure": {"cell": {"a": 18.708, "b": 8.456, "c": 9.513, "beta": 115.13}, "sites": [["N", "8f", 0.089, 0.0938, 0.2923], ["H", "8f", 0.0374, 0.2371, 0.9173], ["H", "8f", 0.1823, 0.2452, 0.0814], ["H", "8f", 0.1992, 0.1904, 0.3599], ["H", "8f", 0.2339, 0.4745, 0.9476], ["Pb", "4e", 0, 0.4345, 0.25], ["C", "8f", 0.0422, 0.0246, 0.8032], ["C", "8f", 0.0759, 0.1468, 0.9071], ["C", "8f", 0.1566, 0.1494, 0.9997], ["C", "8f", 0.1678, 0.0923, 0.3801], ["C", "8f", 0.2028, 0.0285, 0.9841], ["O", "8f", 0.058, 0.208, 0.1914], ["I", "8f", 0.1221, 0.3907, 0.6075]], "relaxed_in": "r²SCAN+rVV10", "starting_structure": "a measured one from the Crystallography Open Database"}, "values": {"refractive_index_at_long_wavelengths": 2.02, "electronic_permittivity": 4.09, "refractive_index_at_589_nm": 2.13, "refractive_index_at_589_nm_by_polarisation": {"at 28° from c": 2.0, "along b": 2.11, "at 53° from a": 2.27}, "birefringence_at_long_wavelengths": 0.228, "birefringence_at_589_nm": 0.268, "abbe_number": 12, "onset_of_direct_absorption_at_1_per_μm_eV": 3.16, "onset_above_band_gap_eV": 0.07, "onset_of_direct_absorption_at_10_per_μm_eV": 3.64, "direct_absorption_at_589_nm_per_μm": 0, "efficiency_of_an_ideal_solar_cell_0.5_μm_thick_by_direct_absorption_percent": 3.0}, "ground_state": {"method": "r²SCAN+rVV10", "program": "dft", "energy_above_hull_meV_per_atom": 346, "magnetic_order": "none"}, "notes_on_the_results": {"notes": ["Every transition is moved up by 0.59 eV, which makes the least direct gap 3.10 eV, as in HSE06. That is also its band gap, to within 0.02 eV.", "The transition across r²SCAN+rVV10's least direct gap, at Γ, is forbidden or nearly so: its Kane energy 2|p|²/m is under 0.01 eV. The first transition at that point whose mean Kane energy is 1 eV or more lies 0.75 eV higher.", "Some polarisation reaches 1 per μm at 3.14 eV, and at 3.27 eV all of them do, a spread of 0.13 eV. The first polarisation lies at 53° from c and the last at 15° from c, 68° apart.", "Up to 10 eV, the mean ε₂, smoothed by 0.1 eV, has peaks of 4.2 at 4.4 eV, 7.9 at 5.2 eV, 6.3 at 5.6 eV and 2.3 at 8.7 eV.", "Sunlight (AM1.5G) offers 1.4 mA/cm² above the band gap of 3.09 eV, of which a film 500 nm thick on a mirror, with no reflection at its front, absorbs 1.2. With only the radiative loss of a perfect absorber with that gap, a film's efficiency would be 3.0%.", "Spin–orbit coupling, which is left out, narrows the least direct gap by 0.21 eV, and may move the onsets by as much."]}, "run_times": {"this_property": ["HSE06 single point with band energies (50 atoms, 16 k-points, bands at 6 k-points): 37 s on 32 vCPUs (AMD EPYC).", "r²SCAN+rVV10 single point with independent-particle optics (50 atoms, 30 k-points, 265 bands, k·p interpolation between the k-points): 48 s on 16 vCPUs (AMD EPYC).", "r²SCAN+rVV10 single point with independent-particle optics (50 atoms, 30 k-points, 1 k-point for the optics, 77 empty bands): 35 s on 16 vCPUs (AMD EPYC).", "Together these used 42 vCPU-minutes."]}}